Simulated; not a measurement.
{"formula": "SrBiO3", "space_group": "C2/m", "property": "elastic stiffness", "method": {"name": "r²SCAN, from the stresses under strains of about 1% with the atoms relaxed, at 0 K", "program": "dft", "known_error": "In our tests of r²SCAN on semiconductors and insulators without moments, the bulk modulus was typically 6% from the measured one (167 crystals), and the shear modulus 4%, mostly too high (57)."}, "notes": ["The constants are the independent ones, in Voigt's notation, with x along a and y in the plane of a and b.", "The first three moduli are a polycrystal's, as Hill's means of Reuss's and Voigt's bounds, and they give the sound speeds and the Debye temperature. The hydrostatic bulk modulus is a single crystal's, in the limit of zero pressure. The minimum conductivity is Cahill's estimate of what vibrations alone would carry in the same solid fully disordered, at high temperature, and isn't the crystal's.", "An elastically stable crystal can still have unstable vibrations.", "The values leave out spin–orbit coupling."], "values": {"bulk_modulus_GPa": 122, "shear_modulus_GPa": 49.4, "young_modulus_GPa": 130, "poisson_ratio": 0.32, "elastically_stable": true, "elastic_constants_GPa": {"C11": 198, "C12": 63.7, "C13": 100, "C22": 190, "C23": 94.8, "C33": 201, "C44": 60.8, "C55": 60.0, "C66": 30.9, "C15": 5.0, "C25": -13.1, "C35": -19.6, "C46": -9.3}, "density_g_per_cm3": 7.33, "hydrostatic_bulk_modulus_GPa": 120, "bulk_modulus_bounds_GPa": [120, 123], "shear_modulus_bounds_GPa": [46.4, 52.3], "universal_anisotropy_index": 0.66, "bulk_over_shear_modulus": 2.46, "young_moduli_along_x_y_z_GPa": [142, 143, 122], "linear_compressibilities_along_x_y_z_per_TPa": [2.91, 3.33, 2.07], "longitudinal_sound_speed_km_per_s": 5.06, "transverse_sound_speed_km_per_s": 2.6, "mean_sound_speed_km_per_s": 2.91, "debye_temperature_K": 346, "minimum_lattice_thermal_conductivity_W_per_m_K": 0.91}, "structure": {"cell": {"a": 10.366, "b": 6.044, "c": 6.062, "beta": 124.71}, "sites": [["Sr", "4i", 0.2475, 0, 0.7265], ["Bi", "2a", 0, 0, 0], ["Bi", "2d", 0, 0.5, 0.5], ["O", "4i", 0.264, 0, 0.1539], ["O", "8j", 0.0637, 0.2569, 0.3272]], "relaxed_in": "r²SCAN", "starting_structure": "a calculated one from the Alexandria database"}, "ground_state": {"method": "r²SCAN", "program": "dft", "energy_above_hull_meV_per_atom": 19, "magnetic_order": "none"}, "notes_on_the_results": {"notes": ["The remaining notes are on the crystal's structure and ground state.", "The crystal lies 19 meV per atom above another structure of this formula, a measured one (COD 1008815) in space group P2_1/c.", "At its size, the gap in r²SCAN is typically 20 to 40% too narrow, by our tests, and can be under half the real one."]}, "run_times": {"this_property": ["r²SCAN relaxation in a fixed cell for the elastic constants, 9 runs (10 atoms, 7×7×7 k-mesh): from 9 s (1 step) to 37 s (6 steps) on 16 vCPUs (AMD EPYC), summing to 3.3 min.", "r²SCAN single point for the elastic constants (10 atoms, 7×7×7 k-mesh): 20 s on 4 vCPUs (AMD EPYC).", "Together these used 54 vCPU-minutes."]}}